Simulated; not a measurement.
{"formula": "Ca2MgO3", "space_group": "P-3m1", "property": "point defect", "of": {"defect": "Ca on Mg's site"}, "method": {"name": "DD-RSH-CAM supercell at one k-point, with the atoms held where r²SCAN left them after a search in PBEsol, and corrected for its size", "program": "VASP 6.6.1, with our DFT code for the band gap and the permittivities, and pydefect 0.10.1 for the correction", "known_error": "This sort of defect wasn't checked systematically, but donors' levels deeper than 0.1 eV were 0.4 eV from measured ones on average, and anion vacancies' 0.2 eV."}, "notes": ["Charges from +2 to −2 were calculated, in a supercell of 54 atoms whose images lie 9.8 Å apart. There, at one mean-value k-point, away from Γ, VASP relaxed 15 defect structures with PBEsol, and then, with r²SCAN, the best at each charge that the defect held. A relaxation stops, often at its first step in the second functional, once it is predicted to gain under 4 meV more in the first or 8 meV in the second, and that gain is counted. One that runs out of steps may have up to 50 meV left. The size correction (after Kumagai and Oba) uses a static permittivity of 13.2 to 13.9 by axis.", "An electron that might trap itself beside it wasn't sought. This Ca has no valence electron left to give once the defect's charge is 0, so at +2 the further holes are on the host's atoms. Only the nearest neighbours are listed, so longer bonds may be left out.", "In our tests on nine oxides of Zn, Cd or main-group metals, DD-RSH-CAM's gap was always wider than the measured one, by 0.7 eV on average. So this gap may be too wide, and levels may lie nearer one edge or both than is given.", "The remaining notes are on the crystal's structure and ground state.", "The gap in r²SCAN is typically 20 to 30% too narrow, by our tests."], "caution": "Some of these results are doubtful; see the notes after them.", "values": {"host_band_gap_eV": 7.55, "stable_charges": null, "transition_levels": [{"charges": "+2/+1", "above_valence_band_eV": null, "below_conduction_band_eV": null}, {"charges": "+1/0", "above_valence_band_eV": null, "below_conduction_band_eV": null}]}, "structure": {"cell": {"a": 3.257, "c": 7.999}, "sites": [["Ca", "2d", "1/3", "2/3", 0.323], ["Mg", "1a", 0, 0, 0], ["O", "1b", 0, 0, 0.5], ["O", "2d", "1/3", "2/3", 0.8536]], "relaxed_in": "r²SCAN", "starting_structure": "a calculated one from the Open Quantum Materials Database"}, "ground_state": {"method": "r²SCAN", "program": "our DFT code", "energy_above_hull_meV_per_atom": 80, "magnetic_order": "none"}, "notes_on_the_results": {"notes": ["VASP then ran DD-RSH-CAM on three of the defect's structures and on the perfect cell, with the atoms held. Those are the states that were stable in r²SCAN or might become so, and the hybrid hasn't tested any other charge. The valence-band top is the perfect cell's highest level, moved by r²SCAN's step from its k-point to the true top, and the gap of 7.5 eV is DD-RSH-CAM's by our DFT code. DD-RSH-CAM's share of exact exchange falls from 100% at short range to 29% at long range, which is the inverse of the crystal's electronic permittivity, and is half way between at 0.3 Å.", "The study in r²SCAN has these doubts. A hole traps itself beside it by 0.39 eV, and in the perfect crystal by 0.40 eV, so the defect hardly binds it, and the energy and levels at a charge of +1 aren't counted. The hybrid ran only on its structures, so a level beside a charge of +1 isn't settled here either.", "As the Fermi level rises through the gap, the defect's charge seems to go from +2 to +1, then 0. (+2/+1) isn't settled, and came out 0.32 eV above the valence-band top and 7.23 eV below the conduction-band bottom. (+1/0) isn't settled, and came out 1.11 eV above the valence-band top and 6.43 eV below the conduction-band bottom. No negative state was found to be stable in the gap.", "Counting from the valence-band top, the study from r²SCAN's energies, in HSE06's gap of 5.7 eV, has (+1/0) at 0.39 eV. That puts (+1/0) 5.34 eV below HSE06's conduction-band bottom. That study's energy at a charge of +1 isn't plain r²SCAN's, whose self-interaction tends to spread a carrier. The trapped hole's energy is taken from its orbital, as calculated in the same structure without that carrier. Not all of that study's levels are settled.", "At a charge of 0, it has 6 O at 2.33 Å, where Mg had 6 O at 2.22 Å. At a charge of +1, with one unpaired electron and 93% of the atoms' spin on two O, it has 6 O at 2.29 to 2.37 Å, where Mg had 6 O at 2.22 Å. At a charge of +2, it has 6 O at 2.18 to 2.34 Å, where Mg had 6 O at 2.22 Å, and lies 0.3 Å off the site, and 2 O atoms have moved 0.7 to 0.8 Å off their sites, and two O have formed a bond of 1.55 Å.", "At a charge of +2, DD-RSH-CAM leaves a force of 1.0 eV/Å, net of any in the perfect cell, on an atom, so that state might gain up to some tenths of an eV by relaxing. With self-interaction taken out, the study in r²SCAN traps a hole 0.39 eV from the valence-band top, at a charge of +1. Methods can differ by half an eV or more on such a carrier, even on one structure."]}, "run_times": {"this_property": ["Our DFT code, r²SCAN DFPT permittivity and Born charges with their ground state (6 atoms, 144 k-points, further k-points of its own for the field's response): 7 s on 4 vCPUs (Intel Xeon 6975P-C).", "Our DFT code, RPA@r²SCAN dielectric matrix at one q-point with its ground state (6 atoms, 9 k-points, 660 empty bands, 150 eV screening cutoff): 5 s on 4 vCPUs (AMD EPYC).", "Our DFT code, DD-RSH-CAM single point (6 atoms, 72 k-points): 11 s on 16 vCPUs (AMD EPYC).", "Our DFT code, DD-RSH-CAM's screened stand-in single point with band energies (6 atoms, 72 k-points, bands at 1 k-point): 7 s on 16 vCPUs (Intel Xeon).", "Our DFT code, r²SCAN single point (6 atoms, 144 k-points): 2 s on 4 vCPUs (Intel Xeon 6975P-C).", "Our DFT code, HSE06 single point with band energies (6 atoms, 72 k-points, bands at 1 k-point): 7 s on 16 vCPUs (AMD EPYC).", "Our DFT code, r²SCAN single point with band energies (6 atoms, 243 k-points, bands at 4 k-points): 4 s on 4 vCPUs (Intel Xeon 6975P-C).", "Our DFT code, r²SCAN DFPT Γ-point phonons, permittivity and Born charges with their ground state (6 atoms, 144 k-points, further k-points of its own for the field's response): 19 s on 4 vCPUs (AMD EPYC).", "pydefect, finite-size charge corrections, 19 runs: 2 to 3 s each on 4 vCPUs, summing to 43 s.", "Its runs, timed or not, include those on the perfect crystal, and the semilocal search for the defect's structures."]}}